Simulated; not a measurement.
{"formula": "CmH2Cl", "space_group": "P-3m1", "property": "refractive index and optical absorption", "method": {"name": "r²SCAN+rVV10 by independent particles, moved to HSE06's gap, without excitons, local fields, phonons or spin–orbit coupling", "program": "dft", "known_error": "We have no test on magnets, and in our tests on 54 other crystals with direct gaps over 1.2 eV, it missed the refractive index measured below the gap by 3% on average."}, "notes": ["Spin–orbit coupling, which is left out, narrows the band gap by an estimated 0.08 eV, and may move the onsets by as much.", "The onsets share the error of HSE06's gap. We have no test on such magnets, and in our tests on four magnetic dioxides of actinides HSE06 missed the measured gap by 0.3 eV on average.", "The remaining notes are on the crystal's structure and ground state.", "Nearly all the compounds of Cm from which the hull is built are copies of like elements' compounds, so a missing competing phase is likelier than usual.", "The gap in r²SCAN+rVV10 is typically 20 to 30% too narrow, by our tests.", "r²SCAN+rVV10 can choose the wrong magnetic order, or give one to a crystal that really has none."], "caution": "Some of these results are doubtful; see the notes after them.", "values": {"refractive_index_at_long_wavelengths": 2.2, "electronic_permittivity": 4.83, "refractive_index_at_589_nm": 2.29, "refractive_index_at_589_nm_by_polarisation": {"across c": 2.35, "along c": 2.17}, "birefringence_at_long_wavelengths": 0.148, "birefringence_at_589_nm": 0.187, "abbe_number": 15, "onset_of_direct_absorption_at_1_per_μm_eV": 3.09, "onset_above_band_gap_eV": 0.46, "onset_of_direct_absorption_at_10_per_μm_eV": 3.85, "direct_absorption_at_589_nm_per_μm": 0, "efficiency_of_an_ideal_solar_cell_0.5_μm_thick_by_direct_absorption_percent": 3.1}, "structure": {"cell": {"a": 3.795, "c": 9.836}, "sites": [["Cm", "2d", "1/3", "2/3", 0.1675], ["H", "2c", 0, 0, 0.1434], ["H", "2d", "1/3", "2/3", 0.9377], ["Cl", "2d", "1/3", "2/3", 0.65]], "relaxed_in": "r²SCAN+rVV10", "starting_structure": "a guess, made by putting other elements into another crystal's structure, with its cell estimated from like compounds, by learned potentials and a fit to DFT's volumes"}, "ground_state": {"method": "r²SCAN+rVV10", "program": "dft", "energy_above_hull_meV_per_atom": 0, "magnetic_order": "antiferromagnetic"}, "notes_on_the_results": {"notes": ["Every transition is moved up by 0.92 eV, which makes the least direct gap 3.03 eV, as in HSE06. The band gap in HSE06 is 2.63 eV, and without phonons nothing is absorbed between the two.", "The transition across r²SCAN+rVV10's least direct gap is forbidden or nearly so: its Kane energy 2|p|²/m is under 0.01 eV. The first transition at that point whose mean Kane energy is 1 eV or more lies 0.29 eV higher.", "Some polarisation reaches 1 per μm at 3.07 eV, and at 3.33 eV all of them do, a spread of 0.26 eV. By axis, it is first reached at 3.08 eV across c and 3.32 eV along c.", "Up to 10 eV, the mean ε₂, smoothed by 0.1 eV, has peaks of 4.5 at 5.3 eV, 4.8 at 6.8 eV and 6.0 at 9.1 eV.", "Sunlight (AM1.5G) offers 4.7 mA/cm² above the band gap of 2.63 eV, of which a film 500 nm thick on a mirror, with no reflection at its front, absorbs 1.4 by direct transitions. With only the radiative loss of a perfect absorber with that gap, a film's efficiency would be 3.1%. With so indirect a gap a real film also absorbs with a phonon's help, as silicon does, and could be far more efficient.", "In a magnet one shift for all transitions is crude, and those within an ion's own shell, which colour many such crystals, are missing. Its magnetic order, with its orbitals, has less symmetry than the given structure, and so adds to any difference between polarisations. Domains, or warmth, would average that part out. Local fields would lower the index and the absorption most for light polarised perpendicular to its layers. In our tests on four layered semiconductors, that index less the one within the layers was 0.2 to 0.6 too high, so a large birefringence may be half the real one, and a small one many times too small or of the wrong sign. If p, d or f levels of Cm form a band edge, spin–orbit coupling mixes them, which can brighten a weak or forbidden transition, though not one that parity forbids, and can shrink the spread between polarisations. r²SCAN+rVV10 misplaces the f levels of Cm, so the transitions from or to them are unreliable.", "The order of its spins splits polarisations that the given structure makes alike, so the spread of the onsets is unsure, and the birefringence may owe something to that order."]}, "run_times": {"this_property": ["HSE06 single point with band energies (16 atoms, 36 k-points, bands at 5 k-points, spin-polarised): 4.8 min on 16 vCPUs (Intel Xeon).", "r²SCAN+rVV10 single point with independent-particle optics, 2 runs (16 atoms, 200 k-points, spin-polarised): 28 s (1 k-point for the optics, 72 empty bands) and 16 min (100 empty bands, k·p interpolation between the k-points) on 16 vCPUs (Intel Xeon).", "Together these used 5.7 vCPU-hours."]}}